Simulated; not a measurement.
{"property": "how strain changes a hop's barrier", "host": "polar orthorhombic HfO2", "formula": "HfO2", "defect": "an interstitial Pd", "symbol": "Pd_i", "method": "Plane-wave PAW DFT, in a supercell of 144 sites with one k-point away from Γ, Gaussian smearing of 0.01 eV and no symmetry, at 0 K and without vibrations, dispersion or spin–orbit coupling. The starts are the lowest form and the highest saddle of the lowest path for long-range travel that a search with elastic bands had found in r²SCAN, without strain and with an older build. r²SCAN relaxed the atoms to 0.005 eV/Å without strain, and to 0.01 at each strain of the series. The saddle, to twice those forces, came from a minimum-mode search that tested its curvature and order once but not its ends, and was mostly followed by relaxations across that mode and our own Newton steps along it. HSE06 and PBEsol each moved the atoms again, without strain. Each method has its own lattice and elastic constants, and its cutoff's middle is 570 eV in r²SCAN, 510 eV in HSE06 and 510 eV in PBEsol. Each relaxed cell was searched for lower electronic states. A strained one starts from the unstrained structure and magnetic order, so another form may come lower under strain. Dipoles come from the stress less the perfect supercell's, averaged over the defect's own symmetry.", "known_error": "This kind missed its check against measurements. The main methods missed five measured migration volumes, all small, by 93% of their mean size on average. Only one was in a host with a gap, germanium, where r²SCAN has the right sign but over twice the size. No saddle's anisotropy was checked. A migration volume can depend on the supercell's size, mostly in oxides and Ge. In r²SCAN a larger supercell changed 13 of 77 migration volumes by over 10% and 0.5 Å³, with a median of 19% among those. Ten of them were among the 32 in oxides, and two among the five in Ge.", "definitions": "Strain and stress are positive in tension. The conventional cell's a lies along x and its b in the plane of x and y, and tensors are listed as xx, yy, zz, yz, xz and xy. The elastic dipole is minus the formation energy's slope in the strain, with the atoms' chemical potentials fixed. The relaxation volume is that energy's slope in the pressure, where 1 Å³ is 6.24 meV/GPa. It's the crystal's change of volume at a fixed number of sites. An atom's listed neighbours are only its nearest, and may leave out bonds that are over about a tenth longer. The barrier is the saddle's energy over the lowest form's, which needn't lie beside it, and leaves out the defect's formation. The migration dipole is the saddle's less the mean over the lowest form's orientations, and a positive migration volume means that pressure raises the barrier. Under biaxial strain the crystal is a film on the named plane with a free face, and under uniaxial stress a bar along the named direction with free sides, both by linear elasticity.", "notes": ["This charge needn't be the stable one at a given Fermi level.", "The series changes the barrier by more than the margin at which the search met another path's top. No such rival was strained, so at the larger strains this needn't be the barrier to travel.", "Without strain, one such path runs only along one line, or any equivalent one, and the search found none as low that spreads further.", "At a biaxial strain of +2% in r²SCAN, the saddle may have changed its form, as an atom moved 0.51 Å."], "host_crystal": {"space_group": "Pca2_1", "a_b_c_Å": {"r²SCAN": [5.246, 5.03, 5.059], "HSE06": [5.245, 5.034, 5.061], "PBEsol": [5.228, 5.018, 5.042]}, "volume_per_atom_Å3": {"r²SCAN": 11.12, "HSE06": 11.14, "PBEsol": 11.02}, "bulk_modulus_GPa": {"r²SCAN": 223, "HSE06": 222, "PBEsol": 222}, "elastic_constants_in_r²SCAN_GPa": {"C11": 391, "C12": 149, "C13": 112, "C22": 419, "C23": 134, "C33": 411, "C44": 98, "C55": 94, "C66": 138}, "band_gap_eV": {"r²SCAN": 4.94, "HSE06": 6.09, "PBEsol": 4.34}, "gap_under_pressure_meV_per_GPa": {"r²SCAN": 11.1, "HSE06": 8.8, "PBEsol": 11.4}}, "lowest_form": {"charge": 0, "net_spin_μB": 0, "structure_in_r²SCAN": {"point_group_within_0.1_Å": "1", "in_words": "One Pd lies between the sites, with 4 O at 2.17 to 2.29 Å and 3 Hf at 2.44 to 2.57 Å. One O has 2 Hf at 2.05 to 2.06 Å, 1 Pd at 2.17 Å, 1 O at 2.46 Å and 1 Hf at 2.56 Å, and lies 0.84 Å from a site of O, which in the perfect crystal has 3 neighbours at a mean 2.10 Å. The host's other largest moves are Hf by 0.39 Å, Hf by 0.35 Å, O by 0.33 Å and O by 0.33 Å.", "nearest_atoms_Å": ["O -0.02 0.52 0.95", "Pd 0.02 -0.52 -0.95", "Hf 0.95 -1.27 1.17", "Hf -1.87 1.41 0.91", "O 1.39 -0.11 -2.58", "O -0.99 -2.44 -0.51", "O -1.37 0.48 -2.46", "Hf 0.50 1.70 -1.89", "O -1.49 0.53 2.93", "Hf 0.37 1.41 3.33", "Hf -2.31 -1.29 -1.73", "O 1.34 -0.35 2.97"]}, "Bader_charges_and_volumes_in_r²SCAN": "Pd +0.09 e and 14.2 Å³; O -1.27 e and 11.1 Å³; the perfect host's Hf +2.74 e and 9.8 Å³; the perfect host's O -1.37 e and 11.8 Å³", "elastic_dipole_eV": {"r²SCAN": [21.6, 17.5, 24.9, -7.4, 3.8, 0.5], "HSE06": [21.7, 17.6, 25.0, -6.9, 4.2, 0.7], "PBEsol": [20.5, 16.8, 23.4, -7.2, 3.7, 0.6]}, "relaxation_volume_Å3": {"r²SCAN": 15.5, "HSE06": 15.7, "PBEsol": 14.8}}, "saddle": {"charge": 0, "net_spin_μB": 0, "structure_in_r²SCAN": {"point_group_within_0.1_Å": "1", "in_words": "One Pd lies between the sites, with 2 O at 2.01 to 2.03 Å, 1 O at 2.20 Å, 1 Hf at 2.35 Å and 2 Hf at 2.52 to 2.65 Å. One O has 1 Pd at 2.01 Å, 2 Hf at 2.22 to 2.26 Å and 2 Hf at 2.56 to 2.62 Å, and lies 0.80 Å from a site of O, which in the perfect crystal has 3 neighbours at a mean 2.10 Å. The host's other largest moves are O by 0.57 Å, Hf by 0.53 Å, O by 0.31 Å and O by 0.31 Å.", "nearest_atoms_Å": ["O -0.51 0.78 0.37", "Pd 0.51 -0.78 -0.37", "O 0.86 -2.66 -1.06", "O 2.61 -0.12 -0.39", "Hf 1.58 1.48 0.52", "Hf -1.51 -1.22 0.75", "Hf 2.06 -1.34 -2.27", "Hf -0.75 1.40 -2.10", "Hf -0.70 1.40 2.91", "O -1.71 -0.34 2.57"]}, "Bader_charges_and_volumes_in_r²SCAN": "Pd +0.04 e and 15.5 Å³; O -1.26 e and 10.6 Å³", "elastic_dipole_eV": {"r²SCAN": [31.1, 22.6, 24.0, 0.7, -7.6, 1.3], "HSE06": [30.7, 21.7, 24.0, 0.7, -8.0, 1.3], "PBEsol": [29.2, 21.3, 22.9, 0.6, -6.6, 1.5]}, "relaxation_volume_Å3": {"r²SCAN": 18.8, "HSE06": 18.7, "PBEsol": 17.7}}, "hop": {"largest_moves_between_its_ends": "Pd by (-1.4, 0.0, -2.5) Å and O by (-0.1, 0.0, 0.9) Å", "barrier_eV": {"r²SCAN": 0.87, "HSE06": 0.86, "PBEsol": 0.79}, "migration_dipole_eV": {"r²SCAN": [9.5, 5.2, -0.9, 0.7, -7.6, 1.3], "HSE06": [9.0, 4.1, -1.0, 0.7, -8.0, 1.3], "PBEsol": [8.7, 4.5, -0.6, 0.6, -6.6, 1.5]}, "migration_volume_Å3": {"r²SCAN": 3.3, "HSE06": 3.0, "PBEsol": 2.9}, "slopes_of_the_barrier": {"meV_per_%_of_biaxial_strain": {"(0 0 1)": {"r²SCAN": -152, "HSE06": -137, "PBEsol": -135}}, "meV_per_%_of_strain_under_uniaxial_stress": {"[1 0 0]": {"r²SCAN": -81, "HSE06": -80, "PBEsol": -74}}}, "classical_rates_with_an_assumed_prefactor_of_1e13_per_s": {"at_400_°C": {"log10_of_hops_per_s": {"r²SCAN": 6.5, "HSE06": 6.6, "PBEsol": 7.1}, "factor_at_1_GPa_of_pressure": {"r²SCAN": 0.7, "HSE06": 0.72, "PBEsol": 0.73}, "range_of_the_methods_in_decades": 0.6}}}, "agreement_of_the_methods": "Each of the defect's volumes and slopes has 3 methods. Of the 5 that aren't close to zero, they agree on every sign, and their range is a median 9% of the largest size.", "series_in_r²SCAN": {"hydrostatic_pressure": {"volume_change_%": [-1.5, 0.0, 1.5], "pressure_GPa": [3.49, 0.0, -3.19], "lowest_form": {"change_in_formation_energy_meV": [324, 0, -323], "mean_distance_from_Pd_to_its_4_nearest_O_Å": [2.202, 2.212, 2.221]}, "saddle": {"change_in_formation_energy_meV": [400, 0, -386], "mean_distance_from_Pd_to_its_3_nearest_O_Å": [2.068, 2.078, 2.092]}, "barrier_eV": [0.949, 0.873, 0.81]}, "biaxial_strain_on_(0 0 1)": {"strain_%": [-2.0, -1.0, 0.0, 1.0, 2.0], "stress_GPa": [-10.48, -5.03, 0.0, 4.53, 8.4], "volume_change_per_unit_strain": 1.4, "lowest_form": {"change_in_formation_energy_meV": [466, 238, 0, -244, -492], "mean_distance_from_Pd_to_its_4_nearest_O_Å": [2.195, 2.203, 2.212, 2.221, 2.229]}, "saddle": {"change_in_formation_energy_meV": [827, 403, 0, -391, -831], "mean_distance_from_Pd_to_its_3_nearest_O_Å": [2.058, 2.065, 2.078, 2.121, 2.186]}, "barrier_eV": [1.234, 1.038, 0.873, 0.726, 0.534]}, "uniaxial_stress_along_[1 0 0]": {"strain_%": [-1.0, 0.0, 1.0], "stress_GPa": [-3.38, 0.0, 3.15], "volume_change_per_unit_strain": 0.52, "lowest_form": {"change_in_formation_energy_meV": [116, 0, -123], "mean_distance_from_Pd_to_its_4_nearest_O_Å": [2.208, 2.212, 2.216]}, "saddle": {"change_in_formation_energy_meV": [197, 0, -205], "mean_distance_from_Pd_to_its_3_nearest_O_Å": [2.073, 2.078, 2.087]}, "barrier_eV": [0.953, 0.873, 0.791]}}, "run_times": ["r²SCAN relaxation and search for lower states of the perfect supercell, in the DFT code (144 atoms): 171 s on 16 vCPUs (AMD EPYC).", "r²SCAN relaxation and search for lower states, in the DFT code (145 atoms): 231 s on 16 vCPUs (AMD EPYC).", "r²SCAN relaxations and searches for lower states under strain of the perfect supercell, in the DFT code, 3 runs (144 atoms): 252 to 462 s each on 16 vCPUs (AMD EPYC).", "r²SCAN relaxations and searches for lower states under strain, in the DFT code (145 atoms): 4,456 s on 16 vCPUs (Intel Xeon).", "r²SCAN saddle search and search for lower states, in the DFT code (145 atoms): 745 s on 16 vCPUs (AMD EPYC).", "r²SCAN saddle searches and searches for lower states under strain, in the DFT code (145 atoms): 4,341 s on 16 vCPUs (Intel Xeon 6975P-C).", "HSE06 relaxation and search for lower states of the perfect supercell, in the DFT code (144 atoms): 43 s on one H200.", "HSE06 relaxation and search for lower states, in the DFT code (145 atoms): 1,402 s on 16 vCPUs (AMD EPYC).", "HSE06 saddle search and search for lower states, in the DFT code (145 atoms): 3,870 s on 16 vCPUs (AMD EPYC 9755).", "PBEsol relaxation and search for lower states of the perfect supercell, in the DFT code (144 atoms): 105 s on 8 vCPUs (AMD EPYC).", "PBEsol relaxation and search for lower states, in the DFT code (145 atoms): 782 s on 8 vCPUs (Intel Xeon).", "PBEsol saddle search and search for lower states, in the DFT code (145 atoms): 1,020 s on 8 vCPUs (Intel Xeon)."]}